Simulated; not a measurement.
{"formula": "CuCoMn4S8", "space_group": "F-43m", "property": "band gap", "method": {"name": "HSE06, without phonons or spin–orbit coupling", "program": "dft", "known_error": "In our tests HSE06 and r²SCAN disagreed on which magnets are half-metals, as on Co₂MnSi and Co₂FeSi, and we have no test of one spin's gap against measurement."}, "notes": ["HSE06 exaggerates a metal's splitting of the spins, and can make a half-metal of one that really has no such gap, or no moments.", "The calculation keeps the crystal's symmetry, so it could miss a gap that needs orbitals or charges to order, or atoms to pair.", "The remaining notes are on the crystal's structure and ground state.", "Without a U, r²SCAN can turn an insulating sulfide or selenide with moments into a metal, as r²SCAN did GaV₄S₈ in our tests, though most such metals had no gap in HSE06 either.", "r²SCAN can give a metal moments that are too large, or that the real one lacks, and can choose the wrong order."], "structure": {"cell": {"a": 9.899}, "sites": [["Cu", "4a", 0, 0, 0], ["Co", "4c", 0.25, 0.25, 0.25], ["Mn", "16e", 0.6254, 0.6254, 0.6254], ["S", "16e", 0.38, 0.38, 0.38], ["S", "16e", 0.8687, 0.8687, 0.8687]], "relaxed_in": "r²SCAN", "starting_structure": "a calculated one, made by putting other elements into a structure from the Materials Project or the Crystallography Open Database and relaxing it with the learned potential PET-OMat"}, "values": {"band_gap_eV": 0.0, "gap_of_one_spin_eV": 1.82}, "ground_state": {"method": "r²SCAN", "program": "dft", "energy_above_hull_meV_per_atom": 5, "band_gap_eV": 0.0, "magnetic_order": "ferrimagnetic"}, "notes_on_the_results": {"notes": ["It is a half-metal in HSE06: the minority spin has a gap of 1.82 eV, with the Fermi level about 0.6 eV above the gap's lower edge.", "In r²SCAN it is a half-metal too."]}, "run_times": {"this_property": ["HSE06 single point with band energies, 2 runs (14 atoms, 4×4×4 k-mesh, bands at 2 k-points, spin-polarised): 77 s to 3.3 min each on 16 vCPUs.", "PBEsol+U single point, 6 runs (14 atoms, 16 k-points, spin-polarised): 5 to 46 s each on 4 vCPUs, summing to 1.8 min.", "PBEsol+U search for the lowest filling of the orbitals (14 atoms, 16 k-points, spin-polarised, light settings): 13 s on 4 vCPUs (Intel Xeon Platinum 8259CL).", "Together these used 81 vCPU-minutes."]}}